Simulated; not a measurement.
{"material": "amorphous Ga₀.₇Zr₀.₃O₁.₆₅ on Si", "family": "amorphous insulators on silicon, germanium and other cubic channels", "design": {"channel": "Si", "host": "Ga", "guest": "Zr", "share": 0.3, "nitrogen": 0}, "what": "one periodic stack of amorphous Ga₀.₇Zr₀.₃O₁.₆₅ and Si(001), with two interfaces", "formula": "Ga32Zr14O92Si88", "method": "A stack is periodic, with two abrupt interfaces on Si(001), and has no native oxide, interlayer, hydrogen or fixed charge. The insulator has just enough extra anions to take the electrons of the faces' cut bonds. The insulator was melted and quenched between the faces by the learned potential PET-MAD, with every mass set to 25 u, under restraints that keep the channel whole, its back bonds free of anions, the anions apart and the film unpolarised. Then r²SCAN relaxed it for up to about eight steps at one k-point, with the channel's inner planes held, and lined up the two sides by the potentials at their atoms. The insulator's edges are medians over 6 cells of the glass alone, which PET-MAD quenched and r²SCAN relaxed. They are from PBE0 with 1/ε∞ of exact exchange, in one snapshot of PET-MAD's zero-point and 300 K vibrations. The channel's edges are HSE06's at r²SCAN's lattice, with the valence edge raised as spin–orbit coupling raises r²SCAN's. The code is our DFT code, but for the channel's lattice and spin–orbit shift and the glass's ε∞, which are VASP's.", "check_against_measurements": {"summary": "This method failed its check, against internal photoemission from one group on 12 channels and photoemission from seven groups on silicon. Between channels, a change in the insulator's conduction edge over the channel's valence edge was 0.68 eV off (root mean square), where 0.5 was allowed and predicting no change gives 0.70. A change of insulator was 0.69 eV off for electrons, against 0.64, and 0.87 for holes, against 0.92. Without silica, both were about twice as far off as predicting no change. Against internal photoemission, the conduction edges of insulators other than silica lay 0.5 eV too low on silicon, on average, and 0.5 eV too high on germanium. Barriers for holes were 0.7 eV too high on average, and Al₂O₃'s and HfO₂'s on silicon 0.9 to 2.3 eV too high. Nine of the alloy channels weren't compared, SiGe among them. The channel's gap, which the barrier for electrons subtracts, is unchecked, as are the density, the permittivity and the bonds.", "properties": {}}, "caveats": ["The potential feels no long-range field, and it sets where the ions near the interface end up, and so the interface's dipole. Melting eight pairs again in r²SCAN moved their mean barriers by up to 0.7 eV, and the standard errors leave that out.", "A stack has a gap if r²SCAN gives it over 0.3 eV at its one k-point. The others are averaged in, and the mean is unsound if they are the majority.", "By our own rule, a cell is partly crystallised if its cations' strongest Bragg peak is over half a perfect crystal's. Glassy ones have 0.15 to 0.4 of it, and some lie between.", "The hybrid's gaps of these glasses can miss those of real films by about 2 eV either way. Silica's is 9.9 eV against a measured 8.9 (Afanas'ev and Stesmans, 2000)."], "this_stack": {"electron_barrier_ev": 0.547, "hole_barrier_ev": 3.636, "r2scan_gap_at_one_k_point_ev": 0.611}, "mean_of_all_stacks": {"electron_barrier_ev": 0.064, "hole_barrier_ev": 4.121, "percent_with_a_gap": 60.0}, "partly_crystallised": false, "strongest_bragg_peak_of_the_cations": 0.187, "mean_atom_of_the_channel_faces": {"bonds_to_insulator_anions": 2.062, "bonds_to_insulator_cations": 0.0, "bonds_along_the_face": 0.0, "share_with_under_four_bonds": 0.0}, "largest_force_left_ev_angstrom": 0.572, "quench_ps": 14.1, "structure_from_learned_potential": {"lattice_angstrom": [[10.88, 0.0, 0.0], [0.0, 10.88, 0.0], [0.0, 0.0, 31.107]], "sites_fractional": [["Si", 0.9876, 0.9718, 0.434], ["Si", 0.2735, 0.2708, 0.4426], ["Si", 0.0312, 0.5168, 0.4391], ["Si", 0.2352, 0.7226, 0.44], ["Si", 0.5061, 0.0134, 0.4437], ["Si", 0.7261, 0.1755, 0.4546], ["Si", 0.4848, 0.4703, 0.4349], ["Si", 0.7754, 0.7706, 0.4386], ["Si", 0.129, 0.37, 0.3959], ["Si", 0.3658, 0.1169, 0.3978], ["Si", 0.13, 0.8631, 0.3937], ["Si", 0.3759, 0.6186, 0.3943], ["Si", 0.6168, 0.3705, 0.3884], ["Si", 0.8655, 0.1208, 0.3961], ["Si", 0.6231, 0.8764, 0.3979], ["Si", 0.8762, 0.6194, 0.397], ["Si", 0.9955, 0.2482, 0.3525], ["Si", 0.2468, 0.9971, 0.3508], ["Si", 0.9979, 0.7449, 0.3503], ["Si", 0.2486, 0.4978, 0.35], ["Si", 0.492, 0.2396, 0.35], ["Si", 0.746, 0.9971, 0.3504], ["Si", 0.5005, 0.7499, 0.3521], ["Si", 0.7504, 0.498, 0.3509], ["Si", 0.125, 0.125, 0.306], ["Si", 0.375, 0.375, 0.306], ["Si", 0.125, 0.625, 0.306], ["Si", 0.375, 0.875, 0.306], ["Si", 0.625, 0.125, 0.306], ["Si", 0.875, 0.375, 0.306], ["Si", 0.625, 0.625, 0.306], ["Si", 0.875, 0.875, 0.306], ["Si", 0.0, 0.0, 0.2623], ["Si", 0.25, 0.25, 0.2623], ["Si", 0.0, 0.5, 0.2623], ["Si", 0.25, 0.75, 0.2623], ["Si", 0.5, 0.0, 0.2623], ["Si", 0.75, 0.25, 0.2623], ["Si", 0.5, 0.5, 0.2623], ["Si", 0.75, 0.75, 0.2623], ["Si", 0.125, 0.375, 0.2186], ["Si", 0.375, 0.125, 0.2186], ["Si", 0.125, 0.875, 0.2186], ["Si", 0.375, 0.625, 0.2186], ["Si", 0.625, 0.375, 0.2186], ["Si", 0.875, 0.125, 0.2186], ["Si", 0.625, 0.875, 0.2186], ["Si", 0.875, 0.625, 0.2186], ["Si", 0.0, 0.25, 0.1749], ["Si", 0.25, 0.0, 0.1749], ["Si", 0.0, 0.75, 0.1749], ["Si", 0.25, 0.5, 0.1749], ["Si", 0.5, 0.25, 0.1749], ["Si", 0.75, 0.0, 0.1749], ["Si", 0.5, 0.75, 0.1749], ["Si", 0.75, 0.5, 0.1749], ["Si", 0.125, 0.125, 0.1312], ["Si", 0.375, 0.375, 0.1312], ["Si", 0.125, 0.625, 0.1312], ["Si", 0.375, 0.875, 0.1312], ["Si", 0.625, 0.125, 0.1312], ["Si", 0.875, 0.375, 0.1312], ["Si", 0.625, 0.625, 0.1312], ["Si", 0.875, 0.875, 0.1312], ["Si", 0.0023, 0.9999, 0.0869], ["Si", 0.2506, 0.2504, 0.0863], ["Si", 0.0016, 0.5012, 0.0871], ["Si", 0.2462, 0.7551, 0.0869], ["Si", 0.5048, 0.9981, 0.0869], ["Si", 0.7461, 0.2556, 0.0881], ["Si", 0.4981, 0.5027, 0.0872], ["Si", 0.7502, 0.7531, 0.0859], ["Si", 0.1285, 0.3781, 0.0421], ["Si", 0.3831, 0.1284, 0.0443], ["Si", 0.128, 0.8848, 0.0402], ["Si", 0.3756, 0.6312, 0.0447], ["Si", 0.626, 0.3853, 0.0431], ["Si", 0.8777, 0.1314, 0.0471], ["Si", 0.6323, 0.8795, 0.0396], ["Si", 0.8829, 0.6343, 0.0434], ["Si", 0.9751, 0.2743, 0.0024], ["Si", 0.2826, 0.9884, 0.9989], ["Si", 0.0237, 0.7395, 0.9965], ["Si", 0.2318, 0.5295, 0.0008], ["Si", 0.5251, 0.2368, 0.0009], ["Si", 0.7436, 0.0358, 0.9997], ["Si", 0.4805, 0.7709, 0.9998], ["Si", 0.7763, 0.491, 0.0018], ["O", 0.0495, 0.0389, 0.8935], ["O", 0.7478, 0.6994, 0.583], ["O", 0.2265, 0.6544, 0.6454], ["O", 0.1186, 0.3589, 0.566], ["Zr", 0.6437, 0.1168, 0.7244], ["O", 0.0207, 0.6287, 0.5707], ["Ga", 0.4134, 0.5656, 0.5718], ["Ga", 0.568, 0.4012, 0.6133], ["O", 0.3755, 0.8739, 0.9899], ["Ga", 0.1195, 0.2098, 0.5329], ["Ga", 0.8146, 0.6738, 0.799], ["O", 0.6545, 0.6464, 0.7857], ["Ga", 0.1216, 0.5849, 0.779], ["O", 0.9154, 0.2167, 0.6211], ["O", 0.6754, 0.1338, 0.7881], ["O", 0.3786, 0.3763, 0.4533], ["O", 0.3983, 0.1829, 0.8664], ["O", 0.0242, 0.4774, 0.9058], ["O", 0.7364, 0.7994, 0.9092], ["O", 0.21, 0.69, 0.8836], ["O", 0.5211, 0.7093, 0.9554], ["O", 0.6389, 0.1405, 0.9923], ["O", 0.1987, 0.5207, 0.7327], ["O", 0.5258, 0.0315, 0.6789], ["Ga", 0.6541, 0.9373, 0.8894], ["O", 0.7537, 0.3153, 0.4714], ["O", 0.1848, 0.7441, 0.7865], ["Ga", 0.315, 0.3119, 0.8415], ["O", 0.4342, 0.7316, 0.6963], ["Zr", 0.34, 0.5652, 0.6878], ["Ga", 0.4783, 0.371, 0.7543], ["Zr", 0.9512, 0.1461, 0.7312], ["O", 0.9635, 0.6463, 0.7723], ["Ga", 0.0608, 0.327, 0.6223], ["O", 0.7523, 0.0738, 0.4915], ["O", 0.0047, 0.4584, 0.4904], ["O", 0.017, 0.057, 0.6785], ["O", 0.6253, 0.916, 0.83], ["O", 0.4362, 0.5065, 0.6299], ["O", 0.7878, 0.2352, 0.7039], ["O", 0.0359, 0.0232, 0.4809], ["O", 0.9053, 0.237, 0.8744], ["Ga", 0.2456, 0.0515, 0.7737], ["Zr", 0.9718, 0.0331, 0.6146], ["O", 0.1074, 0.893, 0.6241], ["O", 0.4828, 0.5358, 0.7365], ["Ga", 0.8711, 0.3555, 0.5088], ["O", 0.1268, 0.0881, 0.576], ["O", 0.5806, 0.147, 0.4474], ["O", 0.9083, 0.1045, 0.7959], ["O", 0.1261, 0.6321, 0.9893], ["Ga", 0.8972, 0.1074, 0.9142], ["O", 0.2849, 0.9658, 0.6748], ["Ga", 0.5266, 0.1867, 0.9074], ["O", 0.6125, 0.5828, 0.8762], ["O", 0.5821, 0.8623, 0.7415], ["O", 0.2524, 0.0485, 0.9525], ["O", 0.1941, 0.2925, 0.8861], ["Ga", 0.2673, 0.7754, 0.838], ["Zr", 0.1679, 0.7298, 0.5949], ["O", 0.254, 0.5902, 0.5549], ["O", 0.5433, 0.4598, 0.5587], ["O", 0.2854, 0.777, 0.4843], ["O", 0.2969, 0.9293, 0.8574], ["Zr", 0.9202, 0.8274, 0.8907], ["Ga", 0.5012, 0.8658, 0.7953], ["Ga", 0.8996, 0.0489, 0.5133], ["Ga", 0.7708, 0.9862, 0.8045], ["Ga", 0.0284, 0.8201, 0.7749], ["O", 0.8168, 0.9911, 0.8685], ["O", 0.8355, 0.9078, 0.641], ["O", 0.8853, 0.8683, 0.4498], ["Ga", 0.6535, 0.6569, 0.9262], ["O", 0.3821, 0.1141, 0.6117], ["O", 0.327, 0.3395, 0.7833], ["O", 0.0193, 0.8781, 0.8331], ["O", 0.5163, 0.2477, 0.7172], ["O", 0.616, 0.2334, 0.6257], ["Ga", 0.109, 0.5094, 0.5373], ["O", 0.2585, 0.1652, 0.7303], ["O", 0.8785, 0.9585, 0.5631], ["O", 0.473, 0.9566, 0.491], ["O", 0.4269, 0.7273, 0.8184], ["O", 0.5411, 0.0224, 0.9163], ["O", 0.8861, 0.6728, 0.8556], ["Ga", 0.5463, 0.0716, 0.6183], ["Ga", 0.4009, 0.8332, 0.5209], ["Ga", 0.9572, 0.5155, 0.8521], ["O", 0.5591, 0.5341, 0.4742], ["O", 0.5825, 0.3837, 0.8027], ["O", 0.4738, 0.2728, 0.954], ["Ga", 0.43, 0.9009, 0.7055], ["O", 0.9829, 0.7851, 0.9483], ["O", 0.7413, 0.5495, 0.9565], ["Zr", 0.8565, 0.5537, 0.6], ["O", 0.7986, 0.0107, 0.7233], ["O", 0.8028, 0.4765, 0.5448], ["O", 0.2227, 0.2298, 0.4895], ["O", 0.181, 0.1246, 0.822], ["Ga", 0.1243, 0.9253, 0.6916], ["O", 0.0994, 0.9792, 0.7529], ["O", 0.3683, 0.4715, 0.857], ["O", 0.6588, 0.2558, 0.8816], ["O", 0.3001, 0.859, 0.5714], ["O", 0.9478, 0.2145, 0.5282], ["O", 0.1145, 0.4953, 0.8286], ["O", 0.8364, 0.8414, 0.7772], ["Zr", 0.2523, 0.0739, 0.8897], ["O", 0.004, 0.217, 0.9537], ["Zr", 0.648, 0.6022, 0.5227], ["O", 0.6025, 0.9463, 0.5883], ["Ga", 0.0291, 0.0501, 0.8332], ["O", 0.7341, 0.72, 0.4861], ["Ga", 0.5863, 0.6822, 0.7286], ["O", 0.1316, 0.6188, 0.4566], ["O", 0.8732, 0.3796, 0.9916], ["O", 0.7242, 0.4432, 0.6334], ["Ga", 0.7787, 0.2864, 0.6473], ["Zr", 0.2185, 0.5175, 0.8947], ["O", 0.2769, 0.4839, 0.954], ["O", 0.1818, 0.2421, 0.6478], ["O", 0.9722, 0.4607, 0.6373], ["O", 0.0456, 0.2932, 0.7409], ["Ga", 0.034, 0.3096, 0.9039], ["Ga", 0.206, 0.3428, 0.7393], ["O", 0.3331, 0.3743, 0.6948], ["Zr", 0.3381, 0.1952, 0.6745], ["Zr", 0.8294, 0.8363, 0.7029], ["Ga", 0.7467, 0.8679, 0.5899], ["O", 0.4933, 0.7005, 0.5445], ["O", 0.8139, 0.0151, 0.9533], ["O", 0.3819, 0.9569, 0.7638], ["O", 0.0131, 0.8041, 0.7085], ["Ga", 0.2575, 0.9984, 0.6031], ["O", 0.8323, 0.4423, 0.8239], ["Zr", 0.5232, 0.5574, 0.8266], ["Zr", 0.7391, 0.2863, 0.8293], ["O", 0.7263, 0.6917, 0.6955]]}, "structure_after_r2scan": {"lattice_angstrom": [[10.88, 0.0, 0.0], [0.0, 10.88, 0.0], [0.0, 0.0, 31.107]], "sites_fractional": [["Si", 0.9856, 0.9716, 0.4338], ["Si", 0.2726, 0.2751, 0.4403], ["Si", 0.033, 0.5255, 0.4392], ["Si", 0.2377, 0.7297, 0.437], ["Si", 0.5087, 0.0215, 0.4417], ["Si", 0.7344, 0.1794, 0.4513], ["Si", 0.4841, 0.474, 0.4349], ["Si", 0.7704, 0.7724, 0.4385], ["Si", 0.1271, 0.3754, 0.396], ["Si", 0.3647, 0.1205, 0.3969], ["Si", 0.129, 0.8672, 0.3919], ["Si", 0.3771, 0.6209, 0.3926], ["Si", 0.6107, 0.3787, 0.386], ["Si", 0.8699, 0.1212, 0.394], ["Si", 0.6218, 0.8785, 0.3977], ["Si", 0.8741, 0.6219, 0.3978], ["Si", 0.9979, 0.2505, 0.352], ["Si", 0.248, 0.9991, 0.3499], ["Si", 0.997, 0.7449, 0.3501], ["Si", 0.2489, 0.4986, 0.3495], ["Si", 0.4914, 0.2389, 0.3496], ["Si", 0.746, 0.997, 0.3502], ["Si", 0.5021, 0.7519, 0.3513], ["Si", 0.7536, 0.4998, 0.3507], ["Si", 0.125, 0.125, 0.306], ["Si", 0.375, 0.375, 0.306], ["Si", 0.125, 0.625, 0.306], ["Si", 0.375, 0.875, 0.306], ["Si", 0.625, 0.125, 0.306], ["Si", 0.875, 0.375, 0.306], ["Si", 0.625, 0.625, 0.306], ["Si", 0.875, 0.875, 0.306], ["Si", 0.0, 0.0, 0.2623], ["Si", 0.25, 0.25, 0.2623], ["Si", 0.0, 0.5, 0.2623], ["Si", 0.25, 0.75, 0.2623], ["Si", 0.5, 0.0, 0.2623], ["Si", 0.75, 0.25, 0.2623], ["Si", 0.5, 0.5, 0.2623], ["Si", 0.75, 0.75, 0.2623], ["Si", 0.125, 0.375, 0.2186], ["Si", 0.375, 0.125, 0.2186], ["Si", 0.125, 0.875, 0.2186], ["Si", 0.375, 0.625, 0.2186], ["Si", 0.625, 0.375, 0.2186], ["Si", 0.875, 0.125, 0.2186], ["Si", 0.625, 0.875, 0.2186], ["Si", 0.875, 0.625, 0.2186], ["Si", 0.0, 0.25, 0.1749], ["Si", 0.25, 0.0, 0.1749], ["Si", 0.0, 0.75, 0.1749], ["Si", 0.25, 0.5, 0.1749], ["Si", 0.5, 0.25, 0.1749], ["Si", 0.75, 0.0, 0.1749], ["Si", 0.5, 0.75, 0.1749], ["Si", 0.75, 0.5, 0.1749], ["Si", 0.125, 0.125, 0.1312], ["Si", 0.375, 0.375, 0.1312], ["Si", 0.125, 0.625, 0.1312], ["Si", 0.375, 0.875, 0.1312], ["Si", 0.625, 0.125, 0.1312], ["Si", 0.875, 0.375, 0.1312], ["Si", 0.625, 0.625, 0.1312], ["Si", 0.875, 0.875, 0.1312], ["Si", 0.003, 0.9994, 0.0874], ["Si", 0.251, 0.25, 0.0864], ["Si", 0.0015, 0.5011, 0.0875], ["Si", 0.2458, 0.7553, 0.0864], ["Si", 0.5025, 0.9994, 0.0872], ["Si", 0.7436, 0.2584, 0.0889], ["Si", 0.4976, 0.503, 0.087], ["Si", 0.7496, 0.752, 0.0865], ["Si", 0.1291, 0.3786, 0.0425], ["Si", 0.3822, 0.1292, 0.0434], ["Si", 0.1266, 0.8857, 0.0392], ["Si", 0.3747, 0.6303, 0.044], ["Si", 0.6246, 0.3856, 0.0423], ["Si", 0.8764, 0.1332, 0.05], ["Si", 0.6291, 0.878, 0.0411], ["Si", 0.8811, 0.6322, 0.0439], ["Si", 0.9735, 0.2744, 0.0052], ["Si", 0.2836, 0.9886, 0.9982], ["Si", 0.0206, 0.737, 0.9978], ["Si", 0.2297, 0.5296, 0.0004], ["Si", 0.526, 0.2356, 0.0002], ["Si", 0.7407, 0.0351, 0.0049], ["Si", 0.4795, 0.7715, 0.9999], ["Si", 0.7771, 0.4893, 0.0017], ["O", 0.0575, 0.0087, 0.9], ["O", 0.7449, 0.7022, 0.5809], ["O", 0.1983, 0.6734, 0.6494], ["O", 0.1233, 0.3674, 0.5642], ["Zr", 0.6373, 0.1455, 0.7106], ["O", 0.0114, 0.6338, 0.574], ["Ga", 0.4079, 0.5933, 0.5729], ["Ga", 0.5169, 0.3902, 0.6163], ["O", 0.3741, 0.8727, 0.9886], ["Ga", 0.1176, 0.2222, 0.5298], ["Ga", 0.8048, 0.6824, 0.7985], ["O", 0.6466, 0.6417, 0.7874], ["Ga", 0.1048, 0.5932, 0.7795], ["O", 0.918, 0.2201, 0.6144], ["O", 0.6465, 0.1477, 0.7768], ["O", 0.3789, 0.3783, 0.452], ["O", 0.3884, 0.1805, 0.8668], ["O", 0.0108, 0.4704, 0.9059], ["O", 0.7364, 0.7943, 0.9063], ["O", 0.1783, 0.6976, 0.8831], ["O", 0.5217, 0.7097, 0.9558], ["O", 0.6395, 0.1389, 0.9922], ["O", 0.1843, 0.5275, 0.7345], ["O", 0.5084, 0.0278, 0.6831], ["Ga", 0.6669, 0.9434, 0.8899], ["O", 0.7591, 0.3226, 0.4652], ["O", 0.1717, 0.7519, 0.7865], ["Ga", 0.3118, 0.3174, 0.8442], ["O", 0.4137, 0.7414, 0.7022], ["Zr", 0.3228, 0.5779, 0.6881], ["Ga", 0.4653, 0.3776, 0.7556], ["Zr", 0.9388, 0.1548, 0.7356], ["O", 0.9499, 0.6552, 0.7696], ["Ga", 0.063, 0.3264, 0.6202], ["O", 0.756, 0.0814, 0.4894], ["O", 0.0061, 0.472, 0.4907], ["O", 0.9932, 0.0637, 0.6798], ["O", 0.6187, 0.9374, 0.831], ["O", 0.41, 0.5517, 0.63], ["O", 0.8006, 0.2534, 0.7036], ["O", 0.0334, 0.0224, 0.4802], ["O", 0.9259, 0.2035, 0.8773], ["Ga", 0.2199, 0.0665, 0.7763], ["Zr", 0.9675, 0.0401, 0.6154], ["O", 0.1134, 0.9155, 0.6233], ["O", 0.4679, 0.539, 0.7362], ["Ga", 0.8672, 0.368, 0.5058], ["O", 0.1192, 0.0945, 0.569], ["O", 0.5892, 0.1524, 0.4422], ["O", 0.8699, 0.1094, 0.7977], ["O", 0.124, 0.6314, 0.9889], ["Ga", 0.9159, 0.0861, 0.9246], ["O", 0.2736, 0.9775, 0.6842], ["Ga", 0.5223, 0.1769, 0.907], ["O", 0.6094, 0.5776, 0.878], ["O", 0.5539, 0.8645, 0.7527], ["O", 0.2586, 0.0502, 0.9513], ["O", 0.1904, 0.3045, 0.8868], ["Ga", 0.2533, 0.7737, 0.8385], ["Zr", 0.1556, 0.7411, 0.5965], ["O", 0.2448, 0.6085, 0.5551], ["O", 0.5344, 0.4876, 0.561], ["O", 0.2938, 0.7915, 0.4786], ["O", 0.318, 0.9235, 0.8552], ["Zr", 0.925, 0.8177, 0.8904], ["Ga", 0.4688, 0.8875, 0.8076], ["Ga", 0.9012, 0.0589, 0.5139], ["Ga", 0.7277, 0.9904, 0.7868], ["Ga", 0.0154, 0.8313, 0.7752], ["O", 0.8326, 0.9863, 0.8781], ["O", 0.8377, 0.9032, 0.6389], ["O", 0.8833, 0.8683, 0.4475], ["Ga", 0.6545, 0.6575, 0.9269], ["O", 0.3821, 0.1045, 0.6129], ["O", 0.3165, 0.3465, 0.7854], ["O", 0.0059, 0.8861, 0.8321], ["O", 0.4937, 0.2609, 0.7148], ["O", 0.6623, 0.1697, 0.6419], ["Ga", 0.1016, 0.5218, 0.5407], ["O", 0.2457, 0.1776, 0.7325], ["O", 0.8741, 0.9677, 0.5626], ["O", 0.4732, 0.9734, 0.4896], ["O", 0.4157, 0.7253, 0.8215], ["O", 0.5431, 0.0143, 0.917], ["O", 0.879, 0.6649, 0.8533], ["Ga", 0.5443, 0.0561, 0.6231], ["Ga", 0.3986, 0.8487, 0.519], ["Ga", 0.9429, 0.5053, 0.8518], ["O", 0.5611, 0.536, 0.473], ["O", 0.5693, 0.3858, 0.8034], ["O", 0.4772, 0.2707, 0.9528], ["Ga", 0.4109, 0.9093, 0.7153], ["O", 0.9739, 0.777, 0.95], ["O", 0.7431, 0.5479, 0.9562], ["Zr", 0.8376, 0.5489, 0.6015], ["O", 0.7715, 0.0124, 0.7235], ["O", 0.7975, 0.4813, 0.5427], ["O", 0.2222, 0.2291, 0.4864], ["O", 0.1529, 0.1155, 0.8277], ["Ga", 0.1129, 0.9416, 0.694], ["O", 0.0745, 0.9963, 0.7538], ["O", 0.3556, 0.4803, 0.8585], ["O", 0.656, 0.2313, 0.8772], ["O", 0.2917, 0.8684, 0.5672], ["O", 0.9481, 0.2271, 0.5222], ["O", 0.1013, 0.5018, 0.8286], ["O", 0.8214, 0.8448, 0.7751], ["Zr", 0.2452, 0.0615, 0.888], ["O", 0.0096, 0.2119, 0.9574], ["Zr", 0.6409, 0.6074, 0.5241], ["O", 0.5969, 0.9393, 0.588], ["Ga", 0.9854, 0.0609, 0.8417], ["O", 0.7262, 0.7261, 0.4855], ["Ga", 0.5655, 0.6945, 0.7342], ["O", 0.1341, 0.6287, 0.4544], ["O", 0.8727, 0.3766, 0.9905], ["O", 0.7131, 0.4377, 0.6297], ["Ga", 0.7875, 0.2922, 0.6451], ["Zr", 0.2021, 0.5218, 0.8949], ["O", 0.2706, 0.486, 0.9527], ["O", 0.1732, 0.222, 0.6432], ["O", 0.9622, 0.4504, 0.6347], ["O", 0.038, 0.2947, 0.7467], ["Ga", 0.0323, 0.3036, 0.9063], ["Ga", 0.1955, 0.3522, 0.7402], ["O", 0.3017, 0.3814, 0.6904], ["Zr", 0.3286, 0.1955, 0.6754], ["Zr", 0.8209, 0.841, 0.7019], ["Ga", 0.7458, 0.8697, 0.5886], ["O", 0.4884, 0.7183, 0.5414], ["O", 0.8183, 0.0041, 0.9616], ["O", 0.3548, 0.9678, 0.7707], ["O", 0.006, 0.8147, 0.7085], ["Ga", 0.2499, 0.0126, 0.5956], ["O", 0.8313, 0.4154, 0.8237], ["Zr", 0.5158, 0.561, 0.8293], ["Zr", 0.7194, 0.2742, 0.8232], ["O", 0.704, 0.7089, 0.6989]]}, "definitions": "The barrier for holes is the channel's valence edge less the insulator's, and that for electrons is the insulator's conduction edge less the channel's. By our own rule, the glass's valence edge passes over one filled level for every 20 anions, which in oxides usually puts it 0.2 to 0.7 eV under the highest, and with nitrogen can put it further. Its conduction edge passes over up to as many empty levels that are spread over fewer than ten atoms.", "run_times": ["r²SCAN and HSE06 on the channel's crystal in our DFT code (8 atoms): 26 s on 16 vCPUs (Intel Xeon).", "melt, quench and vibrations of the glass with PET-MAD, 6 runs (114 atoms): 2,698 to 2,878 s each on 4 vCPUs (AMD EPYC).", "r²SCAN relaxation of the glass in our DFT code, 6 runs (114 atoms): 90 to 799 s each on 16 vCPUs (AMD EPYC, Intel Xeon).", "levels of the glass in our DFT code, once with HSE06 and twice with dielectric-dependent PBE0, 6 runs (114 atoms): 331 to 737 s each on 16 vCPUs (AMD EPYC, Intel Xeon).", "melt and quench of the insulator on the channel with PET-MAD, 10 runs (226 atoms): 751 to 1,454 s each on 16 vCPUs (AMD EPYC, Intel Xeon).", "r²SCAN relaxation of the stack in our DFT code, 10 runs (226 atoms): 210 to 406 s each on 16 vCPUs (AMD EPYC, Intel Xeon)."]}